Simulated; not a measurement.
{"formula": "TbPdTl", "space_group": "P-62m", "property": "plasma frequency and Fermi velocity", "method": {"name": "r²SCAN", "program": "Our DFT code and BoltzTraP2 26.3.1", "known_error": "In our tests on 28 metals, its plasma frequencies missed the measured ones by 13% in the median and were mostly too high, most of all in the magnets Fe and FeSn, at 1.7 and 2.6 times the measured."}, "notes": ["BoltzTraP2 interpolated the bands from 1525 irreducible k-points. The sums over the Fermi surface are at 300 K, without spin–orbit coupling. The plasma frequency is Drude's, unscreened. All electrons are taken to have one mean free path λ, which isn't calculated. Correlations that make electrons heavier are left out.", "The remaining notes are on the crystal's structure and ground state.", "Tb is calculated as trivalent, with its 4f electrons held in the core, so their moment and levels are left out. Its PAW file is pslibrary's, regenerated with an added f projector that was set by agreement with VASP.", "The ground state's values with spin–orbit coupling are our DFT code's without it, plus the changes that VASP finds in r²SCAN, since our DFT code can't add it with our PAW files that hold 4f electrons in the core."], "caution": "The crystal's structure or ground state is in some doubt; see the notes after the results.", "structure": {"cell": {"a": 7.806, "c": 3.777}, "sites": [["Tb", "3f", 0.403, 0, 0], ["Pd", "1a", 0, 0, 0], ["Pd", "2d", "1/3", "2/3", 0.5], ["Tl", "3g", 0.7325, 0, 0.5]], "relaxed_in": "r²SCAN", "starting_structure": "a measured one from the Crystallography Open Database"}, "values": {"plasma_frequency_eV": 3.5, "rms_fermi_velocity_1e5_m_per_s": 3.55, "resistivity_times_mean_free_path_1e-16_ohm_m2": 18.3, "lowest_plasma_frequency_eV": 2.69, "highest_plasma_frequency_eV": 4.73, "resistivity_times_mean_free_path_along_best_axis_1e-16_ohm_m2": 9.83, "resistivity_times_mean_free_path_along_worst_axis_1e-16_ohm_m2": 32.2}, "ground_state": {"method": "r²SCAN", "program": "our DFT code", "energy_above_hull_meV_per_atom": 0, "magnetic_order_without_4f_moments": "none"}, "notes_on_the_results": {"notes": ["The plasma frequency is 2.69 eV in the ab plane and 4.73 along c, with a root mean square of 3.50. On their own k-mesh, these sums have 0.83 states per eV and atom at the Fermi level.", "The resistivity times λ is 32.2 × 10⁻¹⁶ Ω m² in the ab plane and 9.83 along c, with a harmonic mean of 18.3.", "The remaining notes are on the crystal's structure and ground state.", "Learned potentials relaxed some other structures of this formula and put them higher, and DFT didn't calculate them, so one may still be lower."]}, "run_times": {"this_property": ["Our DFT code, r²SCAN single point with band energies (9 atoms, 275 k-points, bands at 49 k-points): 21 s on 4 vCPUs (AMD EPYC).", "Our DFT code, r²SCAN single point with band energies, 8 runs (9 atoms, 275 k-points): from 14 s (bands at 108 k-points) to 1.9 min (bands at 1,525 k-points) on 16 vCPUs, summing to 4.4 min.", "BoltzTraP2, band interpolation and Boltzmann transport, 5 runs (9 atoms, 6 bands): from 7 s (49 irreducible k-points) to 27 s (1,525 irreducible k-points) on 4 vCPUs (AMD EPYC), summing to 59 s.", "Together these used 76 vCPU-minutes."]}}